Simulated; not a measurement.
{"formula": "CaCu3Zn2", "space_group": "P6/mmm", "property": "plasma frequency and Fermi velocity", "method": {"name": "r²SCAN", "program": "The DFT code and BoltzTraP2 26.3.1", "known_error": "In our tests on 28 metals, its plasma frequencies missed the measured ones by 13% in the median and were mostly too high, most of all in the magnets Fe and FeSn, at 1.7 and 2.6 times the measured."}, "notes": ["BoltzTraP2 interpolated the bands from 444 irreducible k-points. The sums over the Fermi surface are at 300 K, without spin–orbit coupling. The plasma frequency is Drude's, unscreened. All electrons are taken to have one mean free path λ, which isn't calculated. Correlations that make electrons heavier are left out."], "structure": {"cell": {"a": 5.181, "c": 4.029}, "sites": [["Ca", "1a", 0, 0, 0], ["Cu", "3g", 0.5, 0, 0.5], ["Zn", "2c", "1/3", "2/3", 0]], "relaxed_in": "r²SCAN", "starting_structure": "a calculated one from the Alexandria database"}, "values": {"plasma_frequency_eV": 6.91, "rms_fermi_velocity_1e5_m_per_s": 9.02, "resistivity_times_mean_free_path_1e-16_ohm_m2": 9.84, "lowest_plasma_frequency_eV": 5.95, "highest_plasma_frequency_eV": 8.5, "resistivity_times_mean_free_path_along_best_axis_1e-16_ohm_m2": 6.9, "resistivity_times_mean_free_path_along_worst_axis_1e-16_ohm_m2": 12.5}, "ground_state": {"method": "r²SCAN", "program": "dft", "energy_above_hull_meV_per_atom": 0, "magnetic_order": "none"}, "notes_on_the_results": {"notes": ["The plasma frequency is 5.95 eV in the ab plane and 8.50 along c, with a root mean square of 6.91. On their own k-mesh, these sums have 0.35 states per eV and atom at the Fermi level.", "The resistivity times λ is 12.5 × 10⁻¹⁶ Ω m² in the ab plane and 6.90 along c, with a harmonic mean of 9.84."]}, "run_times": {"this_property": ["r²SCAN single point with band energies, 4 runs (6 atoms, 640 k-points): from 13 s (bands at 189 k-points) to 26 s (bands at 320 k-points) on 4 vCPUs (AMD EPYC), summing to 76 s.", "r²SCAN single point with band energies (6 atoms, 640 k-points, bands at 444 k-points): 7 s on 16 vCPUs (AMD EPYC).", "BoltzTraP2, band interpolation and Boltzmann transport, 3 runs (6 atoms, 4 bands): from 10 s (84 irreducible k-points) to 13 s (444 irreducible k-points) on 4 vCPUs (Intel Xeon), summing to 34 s.", "Together these used 9.2 vCPU-minutes."]}}